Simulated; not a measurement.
{"formula": "BaAu2GeSe3S", "space_group": "P1", "property": "piezoelectric response", "method": {"name": "r²SCAN+rVV10, from the Berry phases and stresses of strained cells, the Born charges and the vibrations at Γ, at 0 K, with the response to a field in r²SCAN", "program": "dft", "known_error": "In our tests of r²SCAN on three crystals like wurtzite, d₃₃ was 2 to 20% from the measured one, and a soft crystal's coefficients, or those whose electrons' and atoms' parts largely cancel, can be much further off."}, "notes": ["The coefficients are the independent ones of one domain, in Voigt's notation, with x along a and y in the plane of a and b. e is for a held strain, and d for a free crystal. Both change sign in the inverted crystal.", "The values leave out spin–orbit coupling."], "caution": "Some of these results are doubtful; see the notes after them.", "structure": {"cell": {"a": 6.605, "b": 6.539, "c": 6.601, "alpha": 77.55, "beta": 59.74, "gamma": 60.65}, "sites": [["Ba", "1a", 0, 0, 0], ["Au", "1a", 0.4775, 0.3375, 0.6877], ["Au", "1a", 0.5014, 0.6854, 0.3264], ["Ge", "1a", -0.0007, 0.5015, 0.5115], ["Se", "1a", 0.3769, 0.4917, 0.1614], ["Se", "1a", 0.6251, 0.849, 0.5204], ["Se", "1a", 0.9589, 0.1625, 0.5011], ["S", "1a", 0.0226, 0.508, 0.8376]], "relaxed_in": "r²SCAN+rVV10", "starting_structure": "a calculated one from the Open Quantum Materials Database"}, "values": {"largest_longitudinal_e_C_per_m2": 0.21, "largest_longitudinal_d_pC_per_N": 11.8, "largest_shear_d_pC_per_N": null, "size_of_hydrostatic_d_pC_per_N": 3.2, "largest_longitudinal_g_mV_m_per_N": 86.4, "largest_thickness_coupling_k2_percent": 0.7, "largest_shear_thickness_coupling_k2_percent": null, "largest_clamped_film_e31f_C_per_m2": 0.36, "largest_harvesting_figure_GPa": 0.97, "e_C_per_m2": {"e11": 0.06, "e12": -0.11, "e13": 0.17, "e14": 0.05, "e15": 0.0, "e16": 0.08, "e21": -0.01, "e22": 0.06, "e23": 0.08, "e24": 0.06, "e25": -0.02, "e26": 0.15, "e31": -0.05, "e32": 0.03, "e33": 0.07, "e34": 0.02, "e35": -0.09, "e36": 0.09}, "d_pC_per_N": null}, "ground_state": {"method": "r²SCAN+rVV10", "program": "dft", "energy_above_hull_meV_per_atom": 25, "magnetic_order": "none"}, "notes_on_the_results": {"notes": ["Elastic constants, with the atoms free and no field: C₁₁ = 81.4, C₁₂ = 27.5, C₁₃ = 28.4, C₂₂ = 38.5, C₂₃ = 28.1, C₃₃ = 39.4, C₄₄ = 7.9, C₅₅ = 14.7 and C₆₆ = 14.8 GPa, among others.", "The longitudinal e is largest in size along (x, y, z) = (0.52, 0.73, 0.44), at +0.21 C/m². Of that, +0.10 comes from the electrons with the atoms held, and +0.11 from the atoms' shifts, to which the vibration at 169 cm⁻¹ (73% S and 19% Se, by kinetic energy) gives +0.10.", "A plate's most nearly longitudinal thickness vibration has a coupling k² of up to 0.7%, with the plate's normal along (x, y, z) = (0.28, 0.85, 0.45). Along it, the static permittivity with the cell held is 15.0, and the stiffness against stretching is 41 GPa. A shear thickness vibration's k² is too unsure to count as a result, since a small error in the forces would change it by more than a quarter.", "In a film that its substrate holds in the plane, the transverse coefficient e₃₁,f, which is the charge on its faces for a stretch in the plane, is up to 0.36 C/m² in size, with the film's normal along (x, y, z) = (0.38, 0.73, 0.57). With that normal, e₃₁,f is −0.36 C/m² for a stretch along (x, y, z) = (0.76, −0.60, 0.26), against +0.05 for one across that. Of the −0.36, −0.05 comes from the electrons with the atoms held, and −0.31 from the atoms' shifts, to which the vibration at 29 cm⁻¹ (55% Ba, 20% Se and 20% Au, by kinetic energy) gives −0.32. The harvesting figure e₃₁,f²/ε is up to 0.97 GPa, with the normal along (x, y, z) = (0.37, 0.73, 0.58), where the film's relative permittivity is 15.4.", "The strain coefficients d are too unsure to count one by one, since together they would change by more than a quarter with C₁₁, C₂₂, … C₆₆ each 1 GPa stiffer and the vibrations stiffer by their likely error. Most of that change comes from the vibrations, the lowest of which is at 29 cm⁻¹. So stiffened, the largest shear coefficient would be 18.9 pC/N. The largest longitudinal d is less sensitive, and is 11.8 pC/N in size, with the field along (x, y, z) = (0.29, 0.58, 0.76). A plate's largest voltage coefficient g is less sensitive, and is 86.4 mV m/N in size, with the field along (x, y, z) = (0.27, 0.53, 0.80). The hydrostatic coefficient, which is the polarisation that an equal pressure on all sides gives, is less sensitive, and is 3.2 pC/N in size.", "Those oversensitive figures came out as follows: the shear k² 2.6% and the largest shear coefficient 32.9 pC/N.", "The remaining notes are on the crystal's structure and ground state.", "At its size, the gap in r²SCAN+rVV10 is typically 20 to 40% too narrow, by our tests, and can be under half the real one."]}, "run_times": {"this_property": ["r²SCAN+rVV10 finite-difference Γ-point phonons with their ground state (8 atoms, 6×6×6 k-mesh): 11 min on 16 vCPUs (Intel Xeon).", "r²SCAN DFPT permittivity and Born charges with their ground state (8 atoms, 6×6×6 k-mesh, further k-points of its own for the field's response): 2.4 min on 16 vCPUs (AMD EPYC).", "r²SCAN+rVV10 single point with Berry-phase polarisation, 13 runs (8 atoms, 7×7×7 k-mesh): 24 to 51 s each on 16 vCPUs, summing to 7.8 min.", "Together these used 5.6 vCPU-hours."]}}